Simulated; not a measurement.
{"formula": "CaHF", "space_group": "F-43m", "property": "relaxed structure and formation energy", "method": {"name": "r²SCAN", "program": "dft", "known_error": "On oxides and halides in our tests, it missed measured formation enthalpies by 0.07 eV per atom and volumes by 1% on average. Its competing phases and elements may have used any of our builds. Put on one zero, their energies agreed within 0.13 meV per atom in nine of ten, but about one magnetic run in fifty ended in another state."}, "notes": ["A learned potential took the relaxation's first steps, and DFT finished it. No distortion of lower symmetry was looked for, except any that an order of spins or orbitals brings, so the crystal may be unstable against one.", "The hull is built from a list of measured and predicted phases of these elements, in the same method. Most of those were relaxed by a learned potential and then loosely by DFT, which in a few left the potential's cell as it was.", "The formation energy leaves out zero-point energy, which matters with so much hydrogen.", "The formation energy is relative to fcc Ca, H₂ molecules and F₂ molecules.", "Our list of phases has no other structure of this formula, so none was compared.", "The relaxed crystal is itself among the listed phases, one from the Materials Project.", "The gap in r²SCAN is typically 20 to 30% too narrow, by our tests."], "values": {"formation_energy_eV_per_atom": -2.435, "energy_above_hull_meV_per_atom": 24, "cohesive_energy_eV_per_atom": 4.2, "band_gap_eV": 5.15, "gap_is_direct": false, "least_direct_gap_eV": 5.57, "density_g_per_cm3": 2.5, "volume_Å3_per_atom": 13.3, "magnetic_order": "none", "dimensions_of_bonding": 3, "is_polar": false, "nearest_neighbours_Å": {"Ca–F": 2.35, "Ca–H": 2.35}, "neighbours": {"Ca": "4 H at 2.35 Å and 4 F at 2.35 Å [CaH₄F₄ cube]", "H": "4 Ca at 2.35 Å", "F": "4 Ca at 2.35 Å"}, "shortest_distances_of_other_pairs_Å": {"Ca–Ca": 3.84}, "lowest_mixture_of_other_formulas": [{"formula": "CaF2", "space_group": "Fm-3m", "share_of_atoms": 0.5, "formation_energy_eV_per_atom": -4.245, "structure_is_from": "the Materials Project"}, {"formula": "CaH2", "space_group": "Pnma", "share_of_atoms": 0.5, "formation_energy_eV_per_atom": -0.673, "structure_is_from": "the Materials Project"}], "energy_above_that_mixture_meV_per_atom": 24}, "structure": {"cell": {"a": 5.424}, "sites": [["Ca", "4a", 0, 0, 0], ["H", "4c", 0.25, 0.25, 0.25], ["F", "4d", 0.75, 0.75, 0.75]], "relaxed_in": "r²SCAN", "before_relaxation": {"source": "a calculated one from the Materials Project", "space_group": "F-43m", "cell": {"a": 5.48}, "sites": [["Ca", "4a", 0, 0, 0], ["H", "4c", 0.25, 0.25, 0.25], ["F", "4d", 0.75, 0.75, 0.75]]}}, "notes_on_the_results": {"notes": ["Through its 4 H and 4 F, Ca shares edges with 12 Ca.", "No moments survive from a start with parallel spins.", "The band gap is indirect, from L to a point near k = (0.82, 0, 0). The least direct gap lies at a point near k = (0.73, 0, 0). Here k is in the reciprocal axes of the conventional cell."]}, "run_times": {"relaxation_and_ground_state": ["The learned potential PET-MAD, first guess at the structure, which DFT may not use (3 atoms): 11 s on 4 vCPUs (AMD EPYC).", "r²SCAN single point, 2 runs (3 atoms): 5 s (6×6×6 k-mesh, spin-polarised) and 5 s (1,024 k-points) on 4 vCPUs (Intel Xeon).", "r²SCAN relaxation (3 atoms, 6×6×6 k-mesh, 4 steps): 5 s on 4 vCPUs (Intel Xeon).", "r²SCAN single point with band energies, 2 runs (3 atoms, 6×6×6 k-mesh): 5 s (bands at 69 k-points) and 5 s (bands at 22 k-points) on 4 vCPUs (Intel Xeon).", "Together these used 2.4 vCPU-minutes."]}}